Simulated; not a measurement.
{"formula": "MgCdS2", "space_group": "R3m", "property": "vacancy", "of": {"defect": "S vacancy", "site": ["S", "3a", 0, 0, 0.8775], "charge": 0}, "method": {"name": "r²SCAN supercell, relaxed in a fixed cell", "program": "dft", "known_error": "In 25 pure metals the vacancy's energy was 0.3 eV from the measured one on average and up to 1.1 eV off, and five vacancies other than O's in compounds with a gap were 0.2 to 1.1 eV too low; no alloy or metallic compound was checked, and of magnetic compounds only two oxides, whose O vacancies were 0.3 and 0.9 eV too high."}, "notes": ["It is in a supercell of 64 atoms that repeats every 11.5 Å.", "In the compound the chemical potential of S is at most its element's, and wherever it is lower, the vacancy costs less by as much.", "Only the neutral defect was calculated, though in a crystal with a gap a charged one may cost less.", "An element's sites are numbered in the order in which the structure lists them.", "The remaining notes are on the crystal's structure and ground state.", "The gap in r²SCAN is typically 20 to 30% too narrow, by our tests."], "structure": {"cell": {"a": 4.082, "c": 19.971}, "sites": [["Mg", "3a", 0, 0, 0], ["Cd", "3a", 0, 0, 0.4981], ["S", "3a", 0, 0, 0.3707], ["S", "3a", 0, 0, 0.8775]], "relaxed_in": "r²SCAN", "starting_structure": "a calculated one from the Alexandria database"}, "values": {"formation_energy_with_its_atom_put_in_its_element_eV": 2.97, "the_same_with_no_atom_moved_eV": 3.92, "element_as": "orthorhombic S₈ (space group Fddd)", "change_of_net_moment_muB": 0.0}, "ground_state": {"method": "r²SCAN", "program": "dft", "energy_above_hull_meV_per_atom": 20, "magnetic_order": "none"}, "notes_on_the_results": {"notes": ["Of the sites that DFT relaxed, the cheapest is S2.", "Relaxing moves the nearest atoms: 1 Mg by 0.33 Å outwards; 3 Cd by 0.56 Å inwards. The distances that shorten by 0.4 Å or more, to under 3.6 Å, are 3 Cd–Cd from 4.08 to 3.09 Å.", "The crystal's gap in r²SCAN is 2.42 eV, and the vacancy leaves no level deep in it, and no free electrons or holes. Its filled levels lie in the valence band or near it, so any electrons that it frees lie that low, which doesn't rule out a deep donor.", "A learned potential (PET-OMat) gave DFT its first guess, and found no other low minimum by pushing the atoms around this vacancy. From the undistorted crystal, DFT reached the same energy. A further site was relaxed only with that potential, which puts S1 higher, though it can misrank them."]}, "run_times": {"this_property": ["The learned potential PET-OMat, relaxations of a supercell with a vacancy (63 atoms, 2 defect positions): 31 s on 16 vCPUs (AMD EPYC).", "r²SCAN relaxation in a fixed cell, 3 runs (4 k-points): from 16 s (63 atoms, 5 steps) to 22 s (64 atoms, 4 steps) on 16 vCPUs, summing to 54 s.", "r²SCAN single point, 5 runs (63 atoms): from 13 s (4 k-points, spin-polarised) to 29 s (3×3×3 k-mesh) on 16 vCPUs, summing to 96 s.", "r²SCAN single point, 3 runs: from 5 s (4 atoms, 64 k-points) to 25 s (63 atoms, 4 k-points) on 4 vCPUs (AMD EPYC), summing to 37 s.", "Together these used 51 vCPU-minutes.", "Its runs, timed or not, include those on the perfect crystal, but not any shared ones behind its element's energy."]}}